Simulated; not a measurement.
{"formula": "CaMg2Ga2N4", "space_group": "Cm", "property": "surface energy and band edges", "of": {"face": "(2 0 -1)", "terminations": ["Ca, with N at 0.73 Å beneath it as cut", "Ga, with N at 0.24 Å beneath it as cut"]}, "method": {"name": "r²SCAN on a slab", "program": "dft"}, "notes": ["The cut breaks 10.1 Ca–N (2.58 Å), 5.0 Ga–N (1.95 Å) and 5.0 Mg–N (2.27 Å) bonds per nm², for the two new faces together.", "The slab's two sides differ, so its energy and stress are their means, and any pair of numbers is in the order of the terminations.", "The slab is bare and stoichiometric. A learned potential (PET-OMat) chose its cut.", "The remaining notes are on the crystal's structure and ground state.", "The gap in r²SCAN is typically 20 to 30% too narrow, by our tests."], "caution": "Some of these results are doubtful; see the notes after them.", "structure": {"cell": {"a": 11.35, "b": 3.291, "c": 8.157, "beta": 132.48}, "sites": [["Ca", "2a", 0, 0, 0], ["Mg", "2a", 0.2049, 0, 0.8536], ["Mg", "2a", 0.6699, 0, 0.4882], ["Ga", "2a", 0.4126, 0, 0.6173], ["Ga", "2a", 0.8525, 0, 0.2175], ["N", "2a", 0.2808, 0, 0.6911], ["N", "2a", 0.4386, 0, 0.1908], ["N", "2a", 0.6272, 0, 0.9137], ["N", "2a", 0.8484, 0, 0.4473]], "relaxed_in": "r²SCAN", "starting_structure": "a calculated one, made by putting other elements into a structure from the Materials Project or the Crystallography Open Database and relaxing it with the learned potential PET-OMat", "slab": {"atoms": 36, "thickness_A": 22.7, "surface_cell": {"a": 3.29, "b": 6.24, "gamma": 105.3}}}, "values": {"mean_surface_energy_J_per_m2": null, "ionisation_energy_eV": null, "electron_affinity_eV": null}, "ground_state": {"method": "r²SCAN", "program": "dft", "energy_above_hull_meV_per_atom": 14, "magnetic_order": "none"}, "notes_on_the_results": {"notes": ["As cut, the slab has an electric field inside, from a polar cut or from charge that passes between its sides, and it wasn't relaxed. Another termination of this face needn't have one. Such a field tilts a slab's levels, and makes its energy depend on its thickness. So its figures are unreliable, and none is given as a value."], "on_the_method": {"known_error": "None applies, since it gives no value."}}, "run_times": {"this_property": ["The learned potential PET-OMat, first guess at the structure, which DFT may not use (9 atoms): 8 s on 4 vCPUs (Intel Xeon).", "The learned potential PET-OMat, screening and relaxations of candidate slabs, 5 runs (at most 128 atoms): from 58 s (1 face) to 7.6 min (13 faces) on 16 vCPUs (AMD EPYC), summing to 12 min.", "r²SCAN single point, 22 runs: from 12 s (63 atoms, 4 k-points, cell with vacuum) to 9.2 min (90 atoms, 63 k-points, cell with vacuum) on 16 vCPUs (Intel Xeon), summing to 44 min.", "r²SCAN single point, 6 runs: from 11 s (9 atoms, 135 k-points) to 26 s (18 atoms, 72 k-points) on 4 vCPUs (Intel Xeon), summing to 1.7 min.", "r²SCAN relaxation in a fixed cell, 5 runs (cell with vacuum): from 31 s (63 atoms, 4 k-points, 6 steps) to 5.6 min (90 atoms, 30 k-points, 2 steps) on 16 vCPUs (Intel Xeon), summing to 10 min.", "r²SCAN single point with band energies, 2 runs (bands at 20 k-points, cell with vacuum): 3.6 min (99 atoms, 9 k-points) and 8.7 min (90 atoms, 63 k-points) on 16 vCPUs (Intel Xeon).", "r²SCAN single point with band energies (9 atoms, 81 k-points, bands at 1 k-point): 9 s on 4 vCPUs (Intel Xeon).", "HSE06 single point with band energies (9 atoms, 81 k-points, bands at 1 k-point): 20 s on 16 vCPUs (Intel Xeon).", "HSE06 single point, 2 runs (cell with vacuum): 85 s (63 atoms, 4 k-points) and 6.4 min (54 atoms, 12 k-points) on 16 vCPUs (Intel Xeon).", "Together these used 23 vCPU-hours.", "These runs were for 6 cuts of its faces together."]}}